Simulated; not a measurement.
{"formula": "Ca2LaCuSe4", "space_group": "Cmcm", "property": "Bader charges", "method": {"name": "r²SCAN+rVV10, with Bader's analysis of the density", "program": "our DFT code", "known_error": "In our tests on over 100 crystals, our DFT code's and VASP's mean charges of an element differed by 0.01 e in the median, and by about 0.3 e at most, in perchlorates, where our DFT code's match a calculation with all the electrons."}, "notes": ["Sites are numbered by element in the order of the structure's list, and are given only where an element's atoms differ by 0.05 e or more.", "A Bader charge is not an oxidation state: in a salt it's usually smaller, and in an alloy it also counts how the atoms share the space.", "Our own script averages the atoms' charges, and gives any maximum of the density on a bond between two like atoms of a non-metal or metalloid to those atoms.", "The remaining notes are on the crystal's structure and ground state.", "r²SCAN+rVV10 puts Cu's and Ag's filled d levels too high, so such a compound's gap is typically 0.6 to 1.1 eV too narrow, and can close."], "structure": {"cell": {"a": 4.103, "b": 13.42, "c": 14.256}, "sites": [["Ca", "8f", 0, 0.3685, 0.0605], ["La", "4c", 0, 0.1148, 0.25], ["Cu", "4c", 0, 0.8475, 0.25], ["Se", "4a", 0, 0, 0], ["Se", "4c", 0, 0.4493, 0.25], ["Se", "8f", 0, 0.2771, 0.625]], "relaxed_in": "r²SCAN+rVV10", "starting_structure": "a calculated one from the Alexandria database"}, "values": {"mean_charges_e": {"Ca": 1.48, "La": 1.86, "Cu": 0.32, "Se": -1.28}, "charges_of_unlike_sites_e": {"Se1": -1.41, "Se2": -1.18, "Se3": -1.27}, "mean_basin_volumes_Å3": {"Ca": 13.3, "La": 22.5, "Cu": 14.6, "Se": 33.1}}, "ground_state": {"method": "r²SCAN+rVV10", "program": "our DFT code", "energy_above_hull_meV_per_atom": 37, "magnetic_order": "none"}, "run_times": {"this_property": ["Our DFT code, r²SCAN+rVV10 single point with Bader charges (16 atoms, 96 k-points): 51 s on 4 vCPUs (AMD EPYC)."]}}